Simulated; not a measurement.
{"formula": "CeBrCl2", "space_group": "P2_1/m", "property": "orbital make-up of the electronic states", "method": {"name": "r²SCAN+U (U = 1 eV on Ce), with Löwdin's projections of the states", "program": "dft", "known_error": "We haven't tested it with a U on an f shell, and without a U another choice of orbitals often changes a share by 10 to 60% of itself, and typically moves a centre by 0.1 eV, or by 0.3 for an early metal's d and 0.7 for a metal's p."}, "notes": ["The DFT code projects the states on free atoms' orbitals, made orthogonal by Löwdin's method, and our own script averages over energy, so counts and shares are approximate.", "A shell's centre is the mean energy of the middle 80% of its filled states, over all its element's atoms, and its marks are the means around their 10% and 90% points. Its count includes its share of the bonds, so a formally empty shell has one too.", "Energies are from the valence-band top, and states are counted down to −12 eV, or −17 for Ce 5d, Br 4p and Cl 3p. A shell may have gaps between its marks, so its centre is a mean and needn't be a level. Weight in a distant band can pull a mark far out, and the centre too.", "The U lowers the filled states of the shell that it acts on and raises the empty ones, so these figures depend on its size.", "The shares of the highest filled and the lowest empty state are means over any states that are degenerate with them. Those within 0.3 eV can differ, since a flatter band nearby can outweigh that state.", "Most metals' empty p shells aren't projected on, so their neighbours' counts and shares take in part of that weight.", "The d shell of Ce is wide enough to take in part of the neighbours' states, so its weight in the filled states can be too high.", "These states are calculated without spin–orbit coupling, which would split Br 4p and Ce 4f.", "The remaining notes are on the crystal's structure and ground state.", "In our tests on UO₂, CeO₂ and CeF₃, the gap in r²SCAN+U was about 1 to 3 eV too narrow (against the measured gaps in Chen and Kaltsoyannis, J. Phys. Chem. C 126, 11426, 2022; Lukens et al., Chemical Science, 2023; and Itoh et al., Journal of Luminescence, 2009).", "r²SCAN+U can choose the wrong magnetic order, or give one to a crystal that really has none."], "caution": "The crystal's structure or ground state is in some doubt; see the notes after the results.", "structure": {"cell": {"a": 7.461, "b": 4.355, "c": 7.726, "beta": 117.36}, "sites": [["Ce", "2e", 0.1705, 0.25, 0.3366], ["Br", "2e", 0.7833, 0.25, 0.9213], ["Cl", "2e", 0.1008, 0.25, 0.6858], ["Cl", "2e", 0.5967, 0.25, 0.4042]], "relaxed_in": "r²SCAN+U (U = 1 eV on Ce)", "starting_structure": "a calculated one from the Open Quantum Materials Database"}, "values": {"filled_shells": {"Ce 5d": {"electrons_per_atom": 1.5, "centre_eV": null, "lower_mark_eV": null, "upper_mark_eV": -1.8}, "Ce 4f": {"electrons_per_atom": 1.2, "centre_eV": -0.18, "lower_mark_eV": -2.0, "upper_mark_eV": 0.0}, "Br 4p": {"electrons_per_atom": 5.3, "centre_eV": -2.06, "lower_mark_eV": -3.5, "upper_mark_eV": -1.1}, "Cl 3p": {"electrons_per_atom": 5.4, "centre_eV": -2.87, "lower_mark_eV": -4.1, "upper_mark_eV": -1.6}}, "shares_within_0.3_eV_of_the_valence_band_top_percent": {"Ce 4f": 98, "Cl 3p": 1, "Br 4p": 1}, "shares_within_0.3_eV_of_the_conduction_band_bottom_percent": {"Ce 4f": 98, "Cl 3p": 1, "Ce 5d": 1}, "shares_of_the_highest_filled_state_percent": {"Ce 4f": 97, "Cl 3p": 1, "Br 4p": 1}, "shares_of_the_lowest_empty_state_percent": {"Ce 4f": 99}, "other_spins_edge_below_the_valence_band_top_eV": 0.91, "other_spins_edge_above_the_conduction_band_bottom_eV": 0.88, "top_and_bottom_have_opposite_spins": false}, "ground_state": {"method": "r²SCAN+U", "program": "dft", "energy_above_hull_meV_per_atom": 0, "magnetic_order": "ferromagnetic", "kind_of_order_is_decided_in_this_method": false}, "notes_on_the_results": {"notes": ["Part of Ce 5d lies far down, among the s bands, which pull its lower mark down to −14.6 eV, and can pull its centre too, which comes out at −4.37 eV, so neither is given as a value.", "The remaining notes are on the crystal's structure and ground state.", "The magnetic order is undecided, since the lowest states are too close to rank with confidence.", "The gap depends on the order: in r²SCAN+U and on the same k-points, another state, with opposed spins and no net moment, has a gap that is 0.08 eV wider.", "The electrons with a U may settle in several states, and this is the lowest that a search found in this cell."]}, "run_times": {"this_property": ["r²SCAN+U single point with density of states (8 atoms, 96 k-points, 936-point k-mesh for the density of states, spin-polarised): 2.3 min on 16 vCPUs (Intel Xeon)."]}}